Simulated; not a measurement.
{"formula": "Cs2CO3", "space_group": "P2_1/c", "property": "a structure, formation energy and energy above competing phases from up to four learned potentials", "method": {"name": "a look by learned potentials, starting from the crystal as relaxed in r²SCAN", "program": "UPET 0.3.1; MACE 0.3.16; ASE 3.30", "run_in": "the learned potential PET-MAD", "as_run": ["Learned potentials relaxed the crystal again, with its symmetry kept, so the structure and all values here come from their relaxations and not from DFT's. They give no moments and no gap. This is PET-MAD's structure."], "in_general": "Up to four learned potentials, and not DFT, relax the crystal, its elements and its likeliest competing phases: PET-MAD 1.6 and PET-OMATPES, which learned r²SCAN, and PET-OMat and MACE-MPA-0, which learned PBE. The first that suits it gives the values. None has dispersion or tells magnetic orders apart. For nine in ten dense, nonmagnetic crystals, volume was within 1% of r²SCAN's, and energy above competing phases within 25 meV per atom. ASE relaxes each structure, and our own scripts compare their energies. A gas is taken as a solid, with a fixed correction to r²SCAN's gas in the potentials that learned that functional."}, "notes": ["potential | learned from | space group | volume (Å³ per atom) | formation energy (eV per atom) | height above the lowest mixture (meV per atom) | height above the formula's lowest other listed structure (meV per atom)", "Fixed settings of the potentials' relaxations of a crystal and its competing phases, unless a run says otherwise: BFGS moves the atoms and the cell together, in steps of up to 0.15 Å, until the forces are under 0.003 eV/Å or ten energies in a row lie within 0.04 meV per atom. It stops after 300 steps, or fewer in a cell of over 20 atoms, and has then settled only if its energy moved by under 2 meV per atom in the last fifth of those steps."], "values": {"volume_in_a_learned_potential_at_its_own_relaxed_structure_in_Å³_per_atom": 21.68, "formation_energy_in_a_learned_potential_at_its_own_relaxed_structures_in_eV_per_atom": -1.886, "energy_above_competing_phases_in_a_learned_potential_at_its_own_relaxed_structures_in_meV_per_atom": -288}, "structure": {"cell": {"a": 6.105, "b": 10.106, "c": 8.301, "beta": 97.15}, "sites": [["Cs", "4e", 0.2453, 0.1976, 0.4857], ["Cs", "4e", 0.2528, 0.5886, 0.3324], ["C", "4e", 0.2675, 0.5708, 0.7389], ["O", "4e", 0.1331, 0.606, 0.8395], ["O", "4e", 0.2458, 0.044, 0.1688], ["O", "4e", 0.4252, 0.6487, 0.7073]], "relaxed_in": "r²SCAN", "starting_structure": "a calculated one from the Materials Project"}, "notes_on_the_results": {"notes": ["Learned potentials relaxed the crystal again, with its symmetry kept, so the structure and all values here come from their relaxations and not from DFT's. They give no moments and no gap. This is PET-MAD's structure.", "Relaxed Cs₂CO₃: space group P2_1/c, 24 atoms in the primitive cell, 21.68 Å³ per atom, 4.16 g/cm³", "{\"group\": \"P2_1/c\", \"cell\": {\"a\": 6.183, \"b\": 10.481, \"c\": 8.053, \"beta\": 94.41}, \"sites\": [[\"Cs\", \"4e\", 0.2434, 0.2181, 0.4844], [\"Cs\", \"4e\", 0.2533, 0.5839, 0.3281], [\"C\", \"4e\", 0.2532, 0.582, 0.7343], [\"O\", \"4e\", 0.0785, 0.6353, 0.779], [\"O\", \"4e\", 0.2519, 0.0378, 0.1943], [\"O\", \"4e\", 0.4288, 0.648, 0.7256]]}", "Neighbours: Cs1 has 6 O at 2.99 to 3.19 Å [CsO₆ octahedron, angles 78 to 113°]. Cs2 has 8 O at 3.12 to 3.37 Å and 1 C at 3.27 Å [3 more C at 3.58 Å]. C has 3 O (2 at 1.29 and 1 at 1.30 Å) and 1 Cs at 3.27 Å. O1 has 1 C at 1.29 Å and 4 Cs at 2.99 to 3.19 Å. O2 has 1 C at 1.30 Å and 5 Cs at 3.01 to 3.21 Å. O3 has 1 C at 1.29 Å and 5 Cs at 3.06 to 3.37 Å. The shortest Cs–Cs distance is 3.94 Å.", "PET-MAD | r²SCAN | P2_1/c | 21.68 | −1.886 | −288 | −1", "PET-OMATPES | r²SCAN | P2_1/c | 21.05 | −1.856 | −286 | −4", "PET-OMat | PBE | P2_1/c | 22.70 | −1.741 | −263 | 0", "MACE-MPA-0 | PBE | P2_1/c | 23.03 | −1.681 | −263 | 0", "Each potential's energies are on its own scale. It relaxed the elements too, and the listed phases that were likeliest to compete: 6 compounds of other formulas and 3 other structures of this formula. In PET-MAD the energy above these competing phases is −288 meV per atom, which is the height above the mixture. The crystal lies within 5 meV per atom of the lowest other listed structure in that potential, which counts as a tie.", "In each potential, the lowest mixture is 75% Cs₂C₂O₅ (from our own calculations, space group P2_1) and 25% Cs₂O (from the Materials Project, space group R-3m), by atoms. In each potential, the formula's lowest other listed structure is Cs₂CO₃ (structure by analogy, space group Pnma).", "Relaxing the crystal took 67 steps in PET-MAD, 72 steps in PET-OMATPES (from PET-MAD's result), 61 steps in PET-OMat and 61 steps in MACE-MPA-0."]}, "run_times": {"this_calculation": ["The learned potentials MACE-MPA-0, PET-MAD, PET-OMat and PET-OMATPES, relaxation in each, 15 runs: from 17 s (4 atoms) to 2.0 min (24 atoms) on 4 vCPUs, summing to 14 min."]}}